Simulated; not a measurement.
{"formula": "AgCl", "space_group": "Fm-3m", "property": "elastic stiffness", "method": {"name": "r²SCAN, from the stresses under strains of about 1% with the atoms relaxed, at 0 K", "program": "our DFT code", "known_error": "In our tests of r²SCAN on semiconductors and insulators without moments, the bulk modulus was typically 6% from the measured one (167 crystals), and the shear modulus 4%, mostly too high (57)."}, "notes": ["The constants are the independent ones, in Voigt's notation.", "The first three moduli are a polycrystal's, as Hill's means of Reuss's and Voigt's bounds, and they give the sound speeds and the Debye temperature. The hydrostatic bulk modulus is a single crystal's, in the limit of zero pressure. The minimum conductivity is Cahill's estimate of what vibrations alone would carry in the same solid fully disordered, at high temperature, and isn't the crystal's.", "An elastically stable crystal can still have unstable vibrations.", "The remaining notes are on the crystal's structure and ground state.", "r²SCAN puts Cu's and Ag's filled d levels too high, so such a compound's gap is typically 1 to 2 eV too narrow, and can close."], "caution": "The crystal's structure or ground state is in some doubt; see the notes after the results.", "structure": {"cell": {"a": 5.545}, "sites": [["Ag", "4a", 0, 0, 0], ["Cl", "4b", 0.5, 0.5, 0.5]], "relaxed_in": "r²SCAN", "starting_structure": "a calculated one from the Materials Project"}, "values": {"bulk_modulus_GPa": 50.5, "shear_modulus_GPa": 8.4, "young_modulus_GPa": 23.8, "poisson_ratio": 0.42, "elastically_stable": true, "elastic_constants_GPa": {"C11": 70.2, "C12": 40.7, "C44": 5.6}, "density_g_per_cm3": 5.58, "hydrostatic_bulk_modulus_GPa": 50.5, "bulk_modulus_bounds_GPa": [50.5, 50.5], "shear_modulus_bounds_GPa": [7.5, 9.3], "universal_anisotropy_index": 1.2, "bulk_over_shear_modulus": 6.03, "young_moduli_along_x_y_z_GPa": [40.3, 40.3, 40.3], "linear_compressibilities_along_x_y_z_per_TPa": [6.6, 6.6, 6.6], "longitudinal_sound_speed_km_per_s": 3.32, "transverse_sound_speed_km_per_s": 1.22, "mean_sound_speed_km_per_s": 1.39, "debye_temperature_K": 149, "minimum_lattice_thermal_conductivity_W_per_m_K": 0.42}, "measured": ["The measured bulk modulus is 44 GPa, from the elastic constants (quoted by Toher et al., arXiv:1611.05714, 2016).", "The measured isotropic shear modulus is 8.03 GPa, from the elastic constants (quoted by Toher et al., arXiv:1611.05714, 2016).", "The measured isotropic Poisson's ratio is 0.414, from the elastic constants (quoted by Toher et al., arXiv:1611.05714, 2016).", "The measured elastic constants are C₁₁ = 75.8 GPa, C₁₂ = 39.1 GPa and C₄₄ = 6.89 GPa, at a low temperature, from ultrasonic speeds of sound, on a single crystal (quoted by Gusev, arXiv:1801.03241, 2018).", "Crystals usually soften as they warm, so a modulus that is measured at room temperature tends to lie below the true one at 0 K.", "Measured: C11 59.2 GPa (rock-salt, single crystal, 300 K).", "Measured: C11 75.85 GPa (single crystal, 20 K, ultrasonic).", "Measured: C12 36.11 GPa (NaCl type, single crystal, 300 K).", "Measured: C12 36.2 GPa (NaCl type, single crystal, 298 K).", "Measured: C44 6.25 GPa (NaCl structure, single crystal, 298 K).", "Measured: C44 6.25 GPa (single crystal, 293 K, ultrasonic).", "Measured: C44 6.2 GPa (295 K).", "Measured: Debye temperature 180 K (calorimetric, Debye fit near T = 0.3 theta).", "Measured: Debye temperature 180 K.", "Measured: Debye temperature 183 K (298 K, calorimetric, fitted to room-temperature data).", "Measured: Poisson's ratio 0.41 (cerargyrite).", "Measured: Poisson's ratio 0.413 (rock salt, 300 K, Hill average of single-crystal constants, ultrasonic pulse).", "Measured: Young's modulus 20 GPa.", "Measured: bulk modulus 44 GPa (adiabatic).", "Measured: bulk modulus 44.1 GPa (298 K, adiabatic).", "Measured: bulk modulus 44 GPa.", "Measured: density 5.56 g/cm³ (face centered cubic).", "Measured: density 5.56 g/cm³ (single crystal, 293 K).", "Measured: longitudinal speed of sound 3.114 km/s (rock salt, 295 K, Hill average of single-crystal elastic constants, ultrasonic pulse).", "Measured: longitudinal speed of sound 3.132 km/s (rock salt, 293 K, Hill average of single-crystal constants, ultrasonic pulse).", "Measured: shear modulus 8.03 GPa (isotropic average of measured elastic constants).", "Measured: shear modulus 8.1 GPa (rocksalt).", "Measured: transverse speed of sound 1.206 km/s (rock salt, 300 K, Hill average of single-crystal constants, ultrasonic pulse).", "Measured: transverse speed of sound 1.194 km/s (rock salt, 293 K, Hill average of single-crystal constants, ultrasonic pulse)."], "ground_state": {"method": "r²SCAN", "program": "our DFT code", "energy_above_hull_meV_per_atom": 0, "magnetic_order": "none"}, "notes_on_the_results": {"notes": ["The remaining notes are on the crystal's structure and ground state.", "The crystal's relaxation began in space group P2_1/m with 4 atoms in the primitive cell, and ended within 0.03 Å of the higher symmetry of space group Fm-3m.", "Only estimates put some other structures of this formula higher, so one may still be lower. They rest partly on a stored DFT result in VASP's r²SCAN+rVV10, shifted by a fit to the scale of our DFT code's r²SCAN, and partly on structures that a learned potential relaxed, and DFT didn't."]}, "run_times": {"this_property": ["Our DFT code, r²SCAN relaxation in a fixed cell for the elastic constants, 2 runs (2 atoms, 432 k-points, 1 step): 5 to 6 s each on 4 vCPUs (AMD EPYC)."]}}